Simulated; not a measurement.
{"formula": "Cu2AuGeSe4", "space_group": "I-42m", "property": "electric field gradients and quadrupole couplings", "method": {"name": "r²SCAN", "program": "dft", "known_error": "These runs use's own PAW data, which differ from the ground state's."}, "notes": ["The gradients are for atoms at rest. Vzz is the tensor's principal value of largest size. A coupling is the size of eQVzz/h, for the isotope's tabulated quadrupole moment Q (Stone, IAEA, INDC(NDS)-0833, 2021).", "Spin–orbit coupling is left out, which can move the gradients at and beside Au. In our tests it moved some heavy elements' by next to nothing, and Bi's in Bi₂Se₃ by over half."], "caution": "Some of these results are doubtful; see the notes after them.", "structure": {"cell": {"a": 5.716, "c": 10.932}, "sites": [["Cu", "4d", 0, 0.5, 0.25], ["Au", "2a", 0, 0, 0], ["Ge", "2b", 0, 0, 0.5], ["Se", "8i", 0.2375, 0.2375, 0.367]], "relaxed_in": "r²SCAN", "starting_structure": "a calculated one from the Alexandria database"}, "values": {"sites": {"Cu": {"Vzz_1e21_V_per_m2": -0.9, "asymmetry": 0.0, "isotope": "63Cu", "quadrupole_coupling_size_MHz": 4.77, "highest_NQR_line_MHz": 2.39}, "Au": {"Vzz_1e21_V_per_m2": 7.56, "asymmetry": 0.0, "Vzz_axis": "along c", "isotope": "197Au", "quadrupole_coupling_size_MHz": 100, "highest_NQR_line_MHz": 50.0}, "Ge": {"Vzz_1e21_V_per_m2": -0.86, "asymmetry": 0.0, "isotope": "73Ge", "quadrupole_coupling_size_MHz": 4.09, "highest_NQR_line_MHz": 0.681}, "Se": {"Vzz_1e21_V_per_m2": 25.7, "asymmetry": 0.35}}}, "ground_state": {"method": "r²SCAN", "program": "dft", "energy_above_hull_meV_per_atom": 50, "magnetic_order": "none"}, "notes_on_the_results": {"notes": ["By Löwdin's projections in the DFT code, Au's d orbitals hold 9.73 electrons, and dxy + dx²−y² − (dxz + dyz)/2 − dz² is 0.00, with z along the axis of Vzz. These counts move charge from anions to cations, so they compare only between sites with like neighbours, and to about 0.03 electron. A positive imbalance makes Vzz more positive, but uneven p orbitals, which aren't counted, often outweigh it.", "The gradient at Au is less sure than the known error says. Those of linear gold(I) were 11 to 38% too small, and those of square-planar gold(III) up to 1.9 mm/s off, most of all where the measured one is near zero.", "At Cu, Ge and Se, a coarser mesh of k-points may change the gradient by up to a quarter, or by 0.04 × 10²¹ V/m² where it is small."]}, "run_times": {"this_property": ["r²SCAN single point with electric field gradients (8 atoms, 2,304 k-points): 2.0 min on 4 vCPUs (Intel Xeon).", "r²SCAN single point with electric field gradients on a coarser k-mesh as a check (8 atoms, 1,024 k-points): 2.0 min on 4 vCPUs (Intel Xeon).", "r²SCAN single point (8 atoms, 600 k-points): 41 s on 4 vCPUs (AMD EPYC).", "Together these used 19 vCPU-minutes."]}}